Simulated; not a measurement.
{"formula": "Hf2CoRh", "space_group": "P4/mmm", "property": "relaxed structure and formation energy", "method": {"name": "r²SCAN", "program": "dft", "known_error": "On magnetic metals in our tests, it missed measured formation enthalpies by 0.08 eV per atom and volumes by 2% on average. Its competing phases and elements may have used any of our builds. Put on one zero, their energies agreed within 0.13 meV per atom in nine of ten, but about one magnetic run in fifty ended in another state."}, "notes": ["A learned potential took the relaxation's first steps, and DFT finished it. No distortion of lower symmetry was looked for, except any that an order of spins or orbitals brings, so the crystal may be unstable against one.", "The values with spin–orbit coupling rest on a further run, with no atom moved and the spins started along c. All the others leave it out.", "The hull is built from a list of measured and predicted phases of these elements, in the same method. Most of those were relaxed by a learned potential and then loosely by DFT, which in a few left the potential's cell as it was.", "In our tests the cohesive energies of 22 transition metals missed by 0.4 eV per atom on average, and a compound carries its elements' errors in proportion.", "The states at the Fermi level are averaged over about 0.1 eV.", "The formation energy is relative to hcp Hf, ferromagnetic fcc Co (lower in r²SCAN than its usual form) and fcc Rh.", "r²SCAN puts the magnetic metals Cr, Fe and Co too low in energy beside many of their compounds, so one that has been made can seem unstable, most of all where that element is among its competing phases. In our tests, the formation energies of CoSb, Co₂P, Zr₂Co, HfCo₂, FeGe, FeSi and Cr₃Si lay about 0.1 to 0.2 eV per atom above measured ones, but those of Pt's alloys with Cr or Fe (CrPt₃, FePt, FePt₃ and Fe₃Pt) lay about as far below.", "r²SCAN can give a metal moments that are too large, or that the real one lacks, and can choose the wrong order."], "structure": {"cell": {"a": 4.533, "c": 3.249}, "sites": [["Hf", "2e", 0, 0.5, 0.5], ["Co", "1a", 0, 0, 0], ["Rh", "1c", 0.5, 0.5, 0]], "relaxed_in": "r²SCAN", "before_relaxation": {"source": "a calculated one from the Alexandria database", "space_group": "P4/mmm", "cell": {"a": 4.552, "c": 3.222}, "sites": [["Hf", "2e", 0, 0.5, 0.5], ["Co", "1a", 0, 0, 0], ["Rh", "1c", 0.5, 0.5, 0]]}}, "values": {"formation_energy_eV_per_atom": -0.641, "energy_above_hull_meV_per_atom": 38, "cohesive_energy_eV_per_atom": 6.36, "band_gap_eV": 0.0, "states_at_fermi_level_per_eV_per_atom": 0.54, "unenhanced_sommerfeld_coefficient_mJ_per_K2_per_mol_of_atoms": 1.28, "density_g_per_cm3": 12.9, "volume_Å3_per_atom": 16.69, "magnetic_order": "ferromagnetic", "kind_of_order_is_decided_in_this_method": true, "net_moment_μB_per_formula_unit": 1.49, "formation_energy_with_spin_orbit_eV_per_atom": -0.65, "band_gap_with_spin_orbit_eV": 0.0, "states_at_fermi_level_with_spin_orbit_per_eV_per_atom": 0.54, "dimensions_of_bonding": 3, "is_polar": false, "nearest_neighbours_Å": {"Hf–Co": 2.79, "Hf–Rh": 2.79}, "neighbours": {"Hf": "4 Co at 2.79 Å, 4 Rh at 2.79 Å and 6 Hf (4 at 3.21 and 2 at 3.25 Å)", "Co": "8 Hf at 2.79 Å, 4 Rh at 3.21 Å and 2 Co at 3.25 Å", "Rh": "8 Hf at 2.79 Å, 4 Co at 3.21 Å and 2 Rh at 3.25 Å"}, "lowest_mixture_of_other_formulas": [{"formula": "HfCo", "space_group": "Pm-3m", "share_of_atoms": 0.5, "formation_energy_eV_per_atom": -0.412, "structure_is_from": "the Materials Project"}, {"formula": "HfRh", "space_group": "Cmcm", "share_of_atoms": 0.5, "formation_energy_eV_per_atom": -0.946, "structure_is_by_analogy": true}], "energy_above_that_mixture_meV_per_atom": 38}, "notes_on_the_results": {"notes": ["Another structure of this formula, one built by analogy in space group Fm-3m, lies 21 meV per atom above the crystal."]}, "run_times": {"relaxation_and_ground_state": ["The learned potential PET-OMat, first guess at the structure, which DFT may not use (4 atoms): 9 s on 4 vCPUs (AMD EPYC).", "r²SCAN single point, 15 runs: from 10 s (4 atoms, 648 k-points, light settings) to 64 s (8 atoms, 648 k-points, spin-polarised) on 4 vCPUs (Intel Xeon), summing to 6.6 min.", "r²SCAN single point, 6 runs (spin-polarised): from 15 s (16 atoms, 216 k-points, light settings) to 52 s (16 atoms, 192 k-points, light settings) on 16 vCPUs, summing to 2.9 min.", "r²SCAN relaxation (4 atoms, 512 k-points, spin-polarised, 5 steps): 35 s on 4 vCPUs (Intel Xeon).", "r²SCAN relaxation, 5 runs (spin-polarised): from 8 s (8 atoms, 256 k-points, 4 steps) to 55 s (8 atoms, 640 k-points, 4 steps) on 16 vCPUs, summing to 2.0 min.", "r²SCAN single point with band energies (4 atoms, 3,146 k-points, bands at 273 k-points, spin-polarised): 13 s on 16 vCPUs (AMD EPYC).", "r²SCAN single point with density of states (4 atoms, 2,662 k-points, spin-polarised): 27 s on 16 vCPUs (Intel Xeon).", "r²SCAN+SOC single point with density of states (4 atoms, 2,662 k-points): 61 s on 16 vCPUs (Intel Xeon).", "Together these used 2.3 vCPU-hours."]}}